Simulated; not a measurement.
{"title": "A matched pair for the selective deposition of HfO₂: HfCl₄, with Si(nPr)(OMe)₃ as the inhibitor, on oxidised W and on SiO₂", "precursor": "HfCl₄ [hafnium tetrachloride]", "inhibitor": "Si(nPr)(OMe)₃ [trimethoxy(propyl)silane]", "co-reactant": "H₂O [water]", "series": ["Selective deposition: HfCl₄ [hafnium tetrachloride], after Si(nPr)(OMe)₃ [trimethoxy(propyl)silane], on two surfaces. The first is each member in turn, and the second is amorphous SiO₂ with 4.1 OH per nm²", "Selective deposition: HfCl₄ [hafnium tetrachloride], after each inhibitor, on two surfaces. The first is amorphous WO₃ with 4.1 OH per nm² (a model of tungsten's native oxide), and the second is amorphous SiO₂ with 4.1 OH per nm²"], "method": "Plane-wave PAW DFT, on periodic slabs. Learned potentials quenched any glass and proposed the poses and paths, and r²SCAN+rVV10 refined the lowest, so it gives the structures, bond lengths and charges. The other functionals' energies are single points on those structures, with hybrids only where the slab has a gap. A lower pose or path may exist, and only a few sorts of first reaction were searched. On a layer those were up to three sorts at what is left of the surface, and one attack on the inhibitor.", "known_errors": "Such calculations failed our test of whether they predict a measured selectivity. A kinetic rule, which we fixed beforehand, turned their energies into a call of growth on one surface, on the other, or with no selectivity. It was right for 22 of 50 published cases (44%), where always saying “no selectivity” is right for 25. Of the 25 selective cases it got 6 and had 3 backwards, and it called 9 of the other 25 selective. Where all the functionals agreed it was right for 19 of 38. On 24 further cases it got 11, as does that same guess. This tests the slabs, the energies and that rule together, and says nothing of any one energy's accuracy. The simpler comparisons of rates that are given here weren't tested themselves, and neither they nor the methods' agreement should be read as a forecast of whether or where a film grows. Each surface is one small, ideal patch, which is taken to stay as it is. A rate is that of the most reactive site that was found, however scarce, so a face with few such sites can seem as reactive as one with many. Steps, grain boundaries, dirt, later reactions, the precursor's decomposition in the gas and the growth of nuclei are left out, so a ratio of first steps' rates isn't a film's selectivity. This method's transition states missed our check against measurements: r²SCAN+rVV10 put 18 of 19, mostly of small molecules on silicon and metals, lower against the gas than experiments do, and was off by 0.38 eV on average (76% of their mean size, or 3.7 decades in a rate at 250 °C), and rev-vdW-DF2 by 0.30 eV (59%). A second check judged r²SCAN+rVV10's mean errors by pass marks that we fixed beforehand. Its measurements are mostly of small molecules, and its desorptions mostly of weakly bound ones, near 200 K. The 55 free-energy barriers to desorption from metals were 22% off, mostly too high, which passes, but is no better than guessing one value for all (rev-vdW-DF2 was 30% off, mostly too low, and misses). Without Au and Ag r²SCAN+rVV10's error is 32%, which would miss. The 31 on bare oxides and graphite were 18% off, which passes (rev-vdW-DF2 was 29% off, and misses). The 20 prefactors of desorption were 1.5 decades off, mostly too high, which only just passes, but is no better than guessing one value for all. The 16 free-energy barriers to a first reaction on metals were 26% off, mostly too low, which misses (rev-vdW-DF2 was 26% off, mostly too low, and misses). The 14 free-energy barriers to a layer's decomposition on metals were 51% off, mostly too high, which misses, and is no better than guessing one value for all (rev-vdW-DF2 was 50% off, and misses). The worst was four times too high, in a perfect layer that left its fragments no free site, and 3 more layers gave no value. The 10 chances that a precursor reacts at a collision were 4.2 decades off, too high in 8, which misses, and is no better than guessing one value for all (rev-vdW-DF2 was 4.0 decades off, too high in 8, and misses). About half of those references are our estimates from the dose that saturates a face, whereas the calculation is for its best site. The 12 chances that H₂ or CH₄ reacts at a collision with a metal were 1.6 decades off, too high in 12, which passes (rev-vdW-DF2 was 1.0 decades off, too high in 10, and passes). The 43 full layers' densities were 27% off, which misses. On metals the outcome was right for 42 of 43 molecules that react on heating, and 18 of 27 that leave whole, which misses. Another 5 of its slowest cases hadn't ended. No rate was checked for a precursor of Mo, Ru or Hf, on a native oxide, or for any precursor on a layer. The SiO₂ slab isn't in its lowest form. The values here count from the slab as it was prepared, unless they say otherwise.", "definitions": "Energies are electronic ones, in eV, with no zero-point term. A binding energy, a top and a reaction energy count from the surface and the molecule apart, and are negative where they lie lower. A reaction's top is its highest saddle, or what stands in for one, and its products may lie higher still. Its barrier is that top above the whole molecule's bound state, as it's given. No barrier was searched between that state and the gas or a path's start, so the desorption barrier is taken as the binding's size. A reaction's values are those of the site where its path was followed, and its product may lie lower at another. A table of the fastest reaction's rates takes each method's own fastest at each temperature. But on a layer each reaction's way in from the gas was followed too, and gives the top where it's the harder step. A layer's loss counts from the intact layer, with any co-reactant apart. It's that of one of the better-held molecules, so a weaker one may go sooner, and the last ones later. A method that has no value for it is given r²SCAN+rVV10's in the fates. Those and the uptakes are a freshly dosed layer's, before any co-reactant. A star marks what is bound to the surface, and ·H a molecule or ligand that has taken up a hydrogen.", "rates": {"about": "Rates are by transition-state theory, from each named method's energies on r²SCAN+rVV10's structures, with a value for each temperature. The spread is the range of the methods' logarithms. rev-vdW-DF2 and optB88-vdW are close kin, so their agreement shows little. Gases are ideal, with their translation, rigid rotation, symmetry number and spin. Calculated vibrations are r²SCAN+rVV10's harmonic ones, of the whole molecule and of the surface's light atoms that it engages. A small imaginary one counts as real, and any under 50 cm⁻¹ is raised to that. Vibrations from the clean face are r²SCAN+rVV10's harmonic ones for the same sort of state without the inhibitor, so they leave out any entropy that crowding takes. Estimated vibrations come from a rule of ours, which turns a gas's rigid motions into soft vibrations and is fitted to calculated ones, so their prefactors are only typical ones. On 919 calculated states, most of them outside that fit, it misses the free energy's thermal part by 12% on average (about 13-fold in a rate at 280 °C), and by far more with bulky ligands, so it's shifted to match a like calculated state where there is one. Every site is taken to cover 0.2 nm², to match the calculated one, to ignore its neighbours and to trap each molecule that strikes it while it's empty. Desorption follows from that by detailed balance. “At once” marks a constant over kT/h, about 10¹³ s⁻¹, where this theory fails and no spread is given. A reaction's rate is how fast an unreacted site is converted for good, if that were its only reaction. A product can fall back until its by-product leaves, or until a further step uses it up, which is assumed to take a second. Only the time that a site spends unreacted is counted, so a rate can exceed that step's. A layer's group that leaves as a molecule counts as lost only once it's in the gas. The rate includes the wait for a molecule, so it can't exceed the collisions, and methods that all reach that limit may still differ on the barrier. Tunnelling, other conformers and a weakly bound molecule's free gliding are left out, so the spread isn't the whole error. These are single steps on an ideal face, and not rates of growth.", "celsius": [150, 250, 350], "pressures_Pa": {"precursor": 10, "inhibitor": 100, "co-reactant": 100}}, "surfaces": {"oxidised W": {"is": "amorphous WO₃ with 4.1 OH per nm² (a model of tungsten's native oxide)", "note": "This is one patch of 1.5 nm² of one glass, whose sites differ from each other and from other patches'. All of its W is W(VI), where a real native oxide has lower oxides and the metal beneath it, which can take or give electrons.", "slab's_band_edges_from_the_vacuum_eV": {"r²SCAN+rVV10": {"highest_filled": -8.19, "lowest_empty": -5.36}, "HSE06-D3(BJ)": {"highest_filled": -8.97, "lowest_empty": -5.14}}}, "SiO₂": {"is": "amorphous SiO₂ with 4.1 OH per nm²", "note": "This is one patch of 1.5 nm² of one glass, whose sites differ from each other and from other patches'. It has strained small rings, and hollows about 5 Å deep.", "slab's_band_edges_from_the_vacuum_eV": {"r²SCAN+rVV10": {"highest_filled": -8.15, "lowest_empty": -1.93}, "HSE06-D3(BJ)": {"highest_filled": -9.09, "lowest_empty": -1.75}}}}, "precursor_on_the_clean_surfaces": {"oxidised W": {"cell": "1.46 nm², 105 atoms before the gas, 1×1 k-points and 540 eV", "doubts": ["Some of these results are doubtful; see the notes after them."], "whole_molecule": {"held_by": "2 bonds between its Hf and the face's O and 2 hydrogen bonds between its Cl and the face's H", "shortest_distances_Å": {"its Hf to the face's O": 2.19, "its Cl to the face's H": 1.98}, "its_most_stretched_bond": "Hf–Cl, by 7%", "bader_charge_of_the_bound_molecule_e": 0.0, "binding_energy_eV": {"r²SCAN+rVV10": -1.28, "rev-vdW-DF2": -1.02, "optB88-vdW": -1.22, "HSE06-D3(BJ)": -1.38, "ωB97M-V": -1.25, "spread": "0.36 eV (28%)"}, "vibrations": "calculated", "desorption": {"log10_prefactor_per_second_at_250_C": 17.3, "log10_rate_constant_per_second": {"r²SCAN+rVV10": [3.0, 5.8, 7.6], "rev-vdW-DF2": [6.1, 8.3, 9.7], "optB88-vdW": [3.8, 6.4, 8.1], "HSE06-D3(BJ)": [1.9, 4.9, 6.8], "ωB97M-V": [3.5, 6.1, 7.9], "spread": [4.2, 3.4, 2.9]}}}, "fastest_reaction_by_r²SCAN+rVV10_at_250_C": {"equation": "O–H* + HfCl₄ → O–HfCl₃* + HCl", "sort": "exchange of its Cl with the face's O–H", "lengths_at_its_top_Å": {"O–H, parting": 1.43, "H–Cl, forming": 1.41, "Hf–O, forming": 2.14}, "barrier_eV": {"r²SCAN+rVV10": 0.46, "rev-vdW-DF2": 0.42, "optB88-vdW": 0.43, "HSE06-D3(BJ)": 0.51, "ωB97M-V": 0.53, "spread": "0.11 eV (24%)"}, "top_eV": {"r²SCAN+rVV10": -0.82, "rev-vdW-DF2": -0.61, "optB88-vdW": -0.79, "HSE06-D3(BJ)": -0.86, "ωB97M-V": -0.71, "spread": "0.25 eV (30%)"}, "reaction_energy_with_the_by_product_in_the_gas_eV": {"r²SCAN+rVV10": -0.73, "rev-vdW-DF2": -0.61, "optB88-vdW": -0.75, "HSE06-D3(BJ)": -0.87, "ωB97M-V": -0.77, "spread": "0.26 eV (36%)"}, "desorption_barrier_of_the_by_product_eV": {"r²SCAN+rVV10": 0.3, "rev-vdW-DF2": 0.2, "optB88-vdW": 0.26, "HSE06-D3(BJ)": 0.22, "ωB97M-V": 0.25, "spread": "0.10 eV (33%)"}, "vibrations": "calculated", "log10_prefactor_per_second_at_250_C": 12.6}, "log10_rate_of_the_fastest_reaction_per_site_per_second": {"r²SCAN+rVV10": [4.2, 4.1, 4.1], "rev-vdW-DF2": [4.2, 4.1, 3.9], "optB88-vdW": [4.2, 4.1, 4.1], "HSE06-D3(BJ)": [4.2, 4.1, 4.1], "ωB97M-V": [4.2, 4.1, 4.0], "spread": [0.0, 0.0, 0.2]}, "notes_on_the_results": {"doubts": ["D3's coefficients for W switch near these structures, by a step of about 0.12 eV for each such atom, so HSE06-D3(BJ)'s values are less sure."]}}, "SiO₂": {"cell": "1.45 nm², 101 atoms before the gas, 1×1 k-points and 540 eV", "whole_molecule": {"held_by": "2 bonds between its Hf and the face's O and 2 hydrogen bonds between its Cl and the face's H", "shortest_distances_Å": {"its Hf to the face's O": 2.32, "its Cl to the face's H": 2.36}, "its_most_stretched_bond": "Hf–Cl, by 6%", "bader_charge_of_the_bound_molecule_e": -0.04, "binding_energy_eV": {"r²SCAN+rVV10": -1.32, "rev-vdW-DF2": -1.03, "optB88-vdW": -1.28, "HSE06-D3(BJ)": -1.36, "ωB97M-V": -1.44, "spread": "0.41 eV (31%)"}, "vibrations": "calculated", "desorption": {"log10_prefactor_per_second_at_250_C": 17.4, "log10_rate_constant_per_second": {"r²SCAN+rVV10": [3.0, 5.7, 7.6], "rev-vdW-DF2": [6.4, 8.5, 9.9], "optB88-vdW": [3.5, 6.2, 8.0], "HSE06-D3(BJ)": [2.5, 5.4, 7.3], "ωB97M-V": [1.6, 4.6, 6.7], "spread": [4.8, 3.9, 3.2]}}}, "fastest_reaction_by_r²SCAN+rVV10_at_250_C": {"equation": "O–H* + HfCl₄ → O–HfCl₃* + HCl", "sort": "exchange of its Cl with the face's O–H", "lengths_at_its_top_Å": {"O–H, parting": 1.39, "H–Cl, forming": 1.43, "Hf–O, forming": 2.1}, "barrier_eV": {"r²SCAN+rVV10": 0.59, "rev-vdW-DF2": 0.57, "optB88-vdW": 0.59, "HSE06-D3(BJ)": 0.63, "ωB97M-V": 0.72, "spread": "0.15 eV (25%)"}, "top_eV": {"r²SCAN+rVV10": -0.73, "rev-vdW-DF2": -0.47, "optB88-vdW": -0.69, "HSE06-D3(BJ)": -0.73, "ωB97M-V": -0.72, "spread": "0.26 eV (36%)"}, "reaction_energy_with_the_by_product_in_the_gas_eV": {"r²SCAN+rVV10": -0.56, "rev-vdW-DF2": -0.43, "optB88-vdW": -0.59, "HSE06-D3(BJ)": -0.66, "ωB97M-V": -0.67, "spread": "0.24 eV (43%)"}, "desorption_barrier_of_the_by_product_eV": {"r²SCAN+rVV10": 0.5, "rev-vdW-DF2": 0.4, "optB88-vdW": 0.49, "HSE06-D3(BJ)": 0.43, "ωB97M-V": 0.49, "spread": "0.10 eV (20%)"}, "vibrations": "calculated", "log10_prefactor_per_second_at_250_C": 12.5}, "log10_rate_of_the_fastest_reaction_per_site_per_second": {"r²SCAN+rVV10": [4.2, 4.1, 4.0], "rev-vdW-DF2": [4.1, 3.7, 3.1], "optB88-vdW": [4.2, 4.1, 4.0], "HSE06-D3(BJ)": [4.2, 4.1, 4.0], "ωB97M-V": [4.1, 4.1, 4.0], "spread": [0.1, 0.4, 0.9]}}}, "inhibitor_on_the_clean_surfaces": {"oxidised W": {"cell": "1.46 nm², 105 atoms before the gas, 1×1 k-points and 540 eV", "doubts": ["Some of these results are doubtful; see the notes after them."], "whole_molecule": {"held_by": "2 hydrogen bonds between its O and the face's H", "shortest_distances_Å": {"its O to the face's H": 1.56}, "bader_charge_of_the_bound_molecule_e": 0.1, "binding_energy_eV": {"r²SCAN+rVV10": -1.26, "rev-vdW-DF2": -1.13, "optB88-vdW": -1.41, "HSE06-D3(BJ)": -1.22, "ωB97M-V": -1.26, "spread": "0.28 eV (22%)"}, "vibrations": "calculated", "desorption": {"log10_prefactor_per_second_at_250_C": 19.9, "log10_rate_constant_per_second": {"r²SCAN+rVV10": [6.2, 8.8, 10.6], "rev-vdW-DF2": [7.7, 10.0, 11.6], "optB88-vdW": [4.3, 7.3, 9.3], "HSE06-D3(BJ)": [6.6, 9.2, 10.9], "ωB97M-V": [6.2, 8.8, 10.6], "spread": [3.4, 2.7, 2.3]}}}, "fastest_reaction_by_r²SCAN+rVV10_at_250_C": {"equation": "O–H* + Si(nPr)(OMe)₃ → O–Si(nPr)(OMe)₂* + MeOH", "doubts": ["Its top is the highest structure on the lowest way through all that DFT's search calculated, and may be no true saddle.", "Some of these results are doubtful; see the notes after them."], "sort": "exchange of its OMe with the face's O–H", "lengths_at_its_top_Å": {"O–H, parting": 2.2, "Si–O, parting": 1.78, "H–O, forming": 1.02, "Si–O, forming": 2.29}, "barrier_eV": {"r²SCAN+rVV10": 0.74, "rev-vdW-DF2": 0.76, "optB88-vdW": 0.78, "HSE06-D3(BJ)": 0.72, "ωB97M-V": 0.69, "spread": "0.09 eV (12%)"}, "reaction_energy_with_the_by_product_in_the_gas_eV": {"r²SCAN+rVV10": -0.79, "rev-vdW-DF2": -0.71, "optB88-vdW": -0.94, "HSE06-D3(BJ)": -0.82, "ωB97M-V": -0.85, "spread": "0.23 eV (29%)"}, "the_same_with_the_product_settled_to_a_lower_form_which_the_rates_do_not_use_eV": {"r²SCAN+rVV10": -0.96, "rev-vdW-DF2": -0.86, "optB88-vdW": -1.09, "HSE06-D3(BJ)": -0.99, "ωB97M-V": -1.0, "spread": "0.23 eV (24%)"}, "desorption_barrier_of_the_by_product_eV": {"r²SCAN+rVV10": 0.96, "rev-vdW-DF2": 0.85, "optB88-vdW": 0.93, "HSE06-D3(BJ)": 0.76, "ωB97M-V": 0.82, "spread": "0.20 eV (21%)"}, "vibrations": "calculated and estimated", "log10_prefactor_per_second_at_250_C": 11.2, "notes_on_the_results": {"doubts": ["An approximate top stands in for its transition state, so its rate is rough."]}}, "log10_rate_of_the_fastest_reaction_per_site_per_second": {"r²SCAN+rVV10": [1.5, 0.5, -0.1], "rev-vdW-DF2": [-0.2, -0.9, -1.3], "optB88-vdW": [1.9, 1.6, 0.8], "HSE06-D3(BJ)": [1.3, 0.3, -0.3], "ωB97M-V": [2.1, 1.0, 0.3], "spread": [2.3, 2.5, 2.1]}, "other_reactions": [{"equation": "Si(nPr)(OMe)₃ → Si(nPr)(OMe)₂* + OMe*", "doubts": ["Some of these results are doubtful; see the notes after them."], "r²SCAN+rVV10": {"reaction_energy_eV": -1.35}, "notes_on_the_results": {"doubts": ["At 250 °C its product mostly falls back.", "Its saddle is DFT's version of a proposed path's top, and wasn't joined to the reactants and the product, so a higher one may lie on the way."]}}], "notes_on_the_results": {"doubts": ["D3's coefficients for W switch near these structures, by a step of about 0.13 eV for each such atom, so HSE06-D3(BJ)'s values are less sure."]}}, "SiO₂": {"cell": "1.45 nm², 101 atoms before the gas, 1×1 k-points and 540 eV", "whole_molecule": {"held_by": "2 hydrogen bonds between its O and the face's H", "shortest_distances_Å": {"its O to the face's H": 1.68}, "bader_charge_of_the_bound_molecule_e": 0.07, "binding_energy_eV": {"r²SCAN+rVV10": -1.42, "rev-vdW-DF2": -1.36, "optB88-vdW": -1.7, "HSE06-D3(BJ)": -1.54, "ωB97M-V": -1.47, "spread": "0.34 eV (24%)"}, "vibrations": "calculated", "desorption": {"log10_prefactor_per_second_at_250_C": 20.5, "log10_rate_constant_per_second": {"r²SCAN+rVV10": [4.8, 7.8, 9.9], "rev-vdW-DF2": [5.6, 8.5, 10.4], "optB88-vdW": [1.5, 5.2, 7.6], "HSE06-D3(BJ)": [3.4, 6.7, 8.9], "ωB97M-V": [4.3, 7.4, 9.5], "spread": [4.1, 3.3, 2.8]}}}, "fastest_reaction_by_r²SCAN+rVV10_at_250_C": {"equation": "O–H* + Si(nPr)(OMe)₃ → O–Si(nPr)(OMe)₂* + MeOH", "sort": "exchange of its OMe with the face's O–H", "lengths_at_its_top_Å": {"O–H, parting": 1.36, "Si–O, parting": 1.78, "H–O, forming": 1.08, "Si–O, forming": 2.09}, "barrier_eV": {"r²SCAN+rVV10": 1.37, "rev-vdW-DF2": 1.32, "optB88-vdW": 1.45, "HSE06-D3(BJ)": 1.47, "ωB97M-V": 1.46, "spread": "0.15 eV (11%)"}, "reaction_energy_with_the_by_product_in_the_gas_eV": {"r²SCAN+rVV10": -0.9, "rev-vdW-DF2": -0.85, "optB88-vdW": -1.02, "HSE06-D3(BJ)": -1.0, "ωB97M-V": -0.91, "spread": "0.17 eV (19%)"}, "desorption_barrier_of_the_by_product_eV": {"r²SCAN+rVV10": 0.4, "rev-vdW-DF2": 0.32, "optB88-vdW": 0.43, "HSE06-D3(BJ)": 0.33, "ωB97M-V": 0.39, "spread": "0.11 eV (27%)"}, "vibrations": "calculated", "log10_prefactor_per_second_at_250_C": 12.0}, "log10_rate_of_the_fastest_reaction_per_site_per_second": {"r²SCAN+rVV10": [-3.7, -3.2, -3.2], "rev-vdW-DF2": [-3.4, -3.3, -3.3], "optB88-vdW": [-4.5, -1.6, -1.6], "HSE06-D3(BJ)": [-4.8, -3.0, -3.1], "ωB97M-V": [-4.7, -3.6, -3.6], "spread": [1.4, 2.0, 2.0]}}}, "inhibitor_layers": {"oxidised W": {"form": "a layer of SiC₅H₁₃O₂ from Si(nPr)(OMe)₃, held by Si–O bonds, in place of some of the face's H (Si(nPr)(OMe)₃ + H* → SiC₅H₁₃O₂* + CH₄O)", "doubts": ["Some of these results are doubtful; see the notes after them."], "molecules_in_the_cell": 3, "molecules_per_nm2": 2.0, "height_Å": 4.8, "bonds_to_the_face": {"Si–O": {"for_each_molecule": 1.0, "mean_Å": 1.64}}, "hydrogen_bonds": {"the face's O–H to its O": {"for_each_molecule": 0.3, "mean_Å": 1.74}}, "share_of_the_face_hidden_from_above": 0.86, "widest_opening_from_above_Å": 1.9, "widest_opening_with_one_missing_Å": 4.7, "face's_protons_left_in_the_cell": {"O–H": 3}, "energy_of_adding_the_first_eV": {"r²SCAN+rVV10": -0.96, "rev-vdW-DF2": -0.84, "optB88-vdW": -1.08, "HSE06-D3(BJ)": -0.95, "ωB97M-V": -0.99, "spread": "0.24 eV (25%)"}, "loss_by_heat": {"equation": "C₅H₁₃O₃Si* + H* → C₅H₁₄O₃Si", "doubts": ["Some of these results are doubtful; see the notes after them."], "top_eV": {"r²SCAN+rVV10": 2.0, "rev-vdW-DF2": 1.82, "optB88-vdW": 1.87, "HSE06-D3(BJ)": 1.9, "ωB97M-V": 2.14, "spread": "0.32 eV (16%)"}, "reaction_energy_with_the_by_product_in_the_gas_eV": {"r²SCAN+rVV10": 2.54, "rev-vdW-DF2": 2.21, "optB88-vdW": 2.65, "HSE06-D3(BJ)": 2.22, "ωB97M-V": 2.7, "spread": "0.49 eV (19%)"}, "vibrations": "calculated", "log10_rate_per_molecule_per_second": {"r²SCAN+rVV10": [-9.8, -5.5, -2.6], "rev-vdW-DF2": [-7.6, -3.7, -1.1], "optB88-vdW": [-10.2, -4.6, -1.5], "HSE06-D3(BJ)": [-8.5, -4.5, -1.7], "ωB97M-V": [-11.6, -6.9, -3.7], "spread": [4.0, 3.2, 2.6]}, "notes_on_the_results": {"doubts": ["D3's coefficients for W switch near these structures, by a step of about 0.13 eV for each such atom, so HSE06-D3(BJ)'s values are less sure.", "The layer is crowded, in that its weakest molecule gains 0.3 eV less than a lone one in r²SCAN+rVV10. Any one molecule's loss can relieve that, so a fast loss may only thin the layer."]}}, "loss_by_H₂O": {"equation": "C₅H₁₃O₂Si* + H₂O → C₅H₁₄O₃Si + H*", "doubts": ["Some of these results are doubtful; see the notes after them."], "top_eV": {"r²SCAN+rVV10": 0.53, "rev-vdW-DF2": 0.64, "optB88-vdW": 0.64, "HSE06-D3(BJ)": 0.76, "ωB97M-V": 0.65, "spread": "0.23 eV (43%)"}, "reaction_energy_with_the_by_product_in_the_gas_eV": {"r²SCAN+rVV10": 0.92, "rev-vdW-DF2": 0.85, "optB88-vdW": 1.22, "HSE06-D3(BJ)": 1.11, "ωB97M-V": 1.08, "spread": "0.37 eV (40%)"}, "vibrations": "calculated", "log10_rate_per_molecule_per_second": {"r²SCAN+rVV10": [-5.9, -4.6, -3.6], "rev-vdW-DF2": [-7.2, -5.6, -4.5], "optB88-vdW": [-7.2, -5.6, -4.5], "HSE06-D3(BJ)": [-8.7, -6.8, -5.5], "ωB97M-V": [-7.3, -5.7, -4.6], "spread": [2.8, 2.2, 1.9]}, "notes_on_the_results": {"doubts": ["D3's coefficients for W switch near these structures, by a step of about 0.13 eV for each such atom, so HSE06-D3(BJ)'s values are less sure.", "The layer is crowded, in that its weakest molecule gains 0.3 eV less than a lone one in r²SCAN+rVV10. Any one molecule's loss can relieve that, so a fast loss may only thin the layer."]}}, "notes_on_the_results": {"doubts": ["D3's coefficients for W switch near these structures, by a step of about 0.13 eV for each such atom, so HSE06-D3(BJ)'s values are less sure."]}}, "SiO₂": {"form": "a layer of SiC₅H₁₃O₂ from Si(nPr)(OMe)₃, held by Si–O bonds, in place of some of the face's H (Si(nPr)(OMe)₃ + H* → SiC₅H₁₃O₂* + CH₄O)", "molecules_in_the_cell": 4, "molecules_per_nm2": 2.8, "height_Å": 4.7, "bonds_to_the_face": {"Si–O": {"for_each_molecule": 1.0, "mean_Å": 1.64}}, "hydrogen_bonds": {"the face's O–H to its O": {"for_each_molecule": 0.2, "mean_Å": 1.66}}, "share_of_the_face_hidden_from_above": 0.97, "widest_opening_from_above_Å": 0.7, "widest_opening_with_one_missing_Å": 4.2, "face's_protons_left_in_the_cell": {"O–H": 2}, "energy_of_adding_the_first_eV": {"r²SCAN+rVV10": -0.97, "rev-vdW-DF2": -0.94, "optB88-vdW": -1.12, "HSE06-D3(BJ)": -1.1, "ωB97M-V": -1.0, "spread": "0.18 eV (19%)"}, "loss_by_heat": {"equation": "C₅H₁₃O₂Si* + H* → C₃H₈ + C₂H₆O₂Si*", "doubts": ["The step C₅H₁₃O₂Si* + H* → C₃H₈ + C₂H₆O₂Si* uses up a cell's 2 remaining acidic H, so by itself it can take at most 2 of its 4 molecules, and only thins the layer.", "Some of these results are doubtful; see the notes after them."], "top_eV": {"r²SCAN+rVV10": 2.6, "rev-vdW-DF2": 2.54, "optB88-vdW": 2.65, "HSE06-D3(BJ)": 2.67, "ωB97M-V": 2.79, "spread": "0.25 eV (10%)"}, "reaction_energy_with_the_by_product_in_the_gas_eV": {"r²SCAN+rVV10": -0.63, "rev-vdW-DF2": -0.66, "optB88-vdW": -0.49, "HSE06-D3(BJ)": -0.66, "ωB97M-V": -0.55, "spread": "0.17 eV (27%)"}, "vibrations": "calculated", "log10_rate_per_molecule_per_second": {"r²SCAN+rVV10": [-17.2, -11.5, -7.6], "rev-vdW-DF2": [-16.5, -10.9, -7.1], "optB88-vdW": [-17.7, -11.9, -8.0], "HSE06-D3(BJ)": [-17.9, -12.1, -8.1], "ωB97M-V": [-19.4, -13.3, -9.1], "spread": [2.9, 2.4, 2.0]}, "notes_on_the_results": {"doubts": ["A stretch of its way has no located saddle, and a higher one may lie there.", "The step C₅H₁₃O₃Si* + H* → C₅H₁₄O₃Si uses up a cell's 2 remaining acidic H, so by itself it can take at most 2 of its 4 molecules, and only thins the layer.", "The layer is crowded, in that its weakest molecule gains 0.3 eV less than a lone one in r²SCAN+rVV10. Any one molecule's loss can relieve that, so a fast loss may only thin the layer."]}}, "loss_by_H₂O": {"equation": "C₅H₁₃O₂Si* + H₂O → C₅H₁₄O₃Si + H*", "doubts": ["Some of these results are doubtful; see the notes after them."], "top_eV": {"r²SCAN+rVV10": 0.93, "rev-vdW-DF2": 0.95, "optB88-vdW": 0.96, "HSE06-D3(BJ)": 1.08, "ωB97M-V": 1.05, "spread": "0.15 eV (16%)"}, "reaction_energy_with_the_by_product_in_the_gas_eV": {"r²SCAN+rVV10": 1.01, "rev-vdW-DF2": 0.88, "optB88-vdW": 1.29, "HSE06-D3(BJ)": 1.08, "ωB97M-V": 1.17, "spread": "0.41 eV (41%)"}, "vibrations": "calculated", "log10_rate_per_molecule_per_second": {"r²SCAN+rVV10": [-9.8, -7.7, -6.3], "rev-vdW-DF2": [-10.0, -7.9, -6.5], "optB88-vdW": [-10.1, -8.0, -6.5], "HSE06-D3(BJ)": [-11.5, -9.1, -7.5], "ωB97M-V": [-11.2, -8.8, -7.3], "spread": [1.7, 1.4, 1.2]}, "notes_on_the_results": {"doubts": ["The layer is crowded, in that its weakest molecule gains 0.3 eV less than a lone one in r²SCAN+rVV10. Any one molecule's loss can relieve that, so a fast loss may only thin the layer."]}}, "notes_on_the_results": {"doubts": ["By r²SCAN+rVV10 this form wouldn't be taken up in 100 s at 100 Pa and then stay for a second, between 100 and 300 °C, so the layer may not form."]}}}, "precursor_on_a_full_layer": {"oxidised W": {"cell": "1.46 nm², with 165 atoms in the slab and its layer, 1×1 k-points and a cutoff of 540 eV", "doubts": ["Some of these results are doubtful; see the notes after them."], "whole_molecule": {"held_by": "bonding of its Hf to an inhibitor's O", "shortest_distances_Å": {"its Hf to an inhibitor's O": 2.19}, "height_of_its_Hf_above_the_undisturbed_layer's_highest_heavy_atom_Å": -0.7, "bader_charge_of_the_bound_molecule_e": -0.07, "binding_energy_eV": {"r²SCAN+rVV10": -0.99, "rev-vdW-DF2": -0.73, "optB88-vdW": -1.01, "HSE06-D3(BJ)": -0.98, "ωB97M-V": -1.1, "spread": "0.37 eV (37%)"}, "vibrations": "estimated", "desorption": {"log10_prefactor_per_second_at_250_C": 17.6, "log10_rate_constant_per_second": {"r²SCAN+rVV10": [6.9, 9.0, 10.3], "rev-vdW-DF2": [10.0, 11.5, 12.5], "optB88-vdW": [6.6, 8.8, 10.2], "HSE06-D3(BJ)": [7.0, 9.0, 10.4], "ωB97M-V": [5.6, 7.9, 9.5], "spread": [4.4, 3.6, 3.0]}}}, "fastest_reaction_by_r²SCAN+rVV10_at_250_C": {"equation": "O–H* + HfCl₄ → O–HfCl₃* + HCl", "doubts": ["Some of these results are doubtful; see the notes after them."], "sort": "exchange of its Cl with the face's O–H", "lengths_at_its_top_Å": {"O–H, parting": 0.98, "H–Cl, forming": 2.29, "Hf–O, forming": 2.45}, "barrier_eV": {"r²SCAN+rVV10": 1.18, "rev-vdW-DF2": 1.3, "optB88-vdW": 1.27, "HSE06-D3(BJ)": 1.17, "ωB97M-V": 1.04, "spread": "0.26 eV (22%)"}, "top_eV": {"r²SCAN+rVV10": 0.19, "rev-vdW-DF2": 0.57, "optB88-vdW": 0.26, "HSE06-D3(BJ)": 0.19, "ωB97M-V": -0.06, "spread": "0.63 eV (332%)"}, "desorption_barrier_of_the_by_product_eV": {"r²SCAN+rVV10": 0.28, "rev-vdW-DF2": 0.25, "optB88-vdW": 0.31, "HSE06-D3(BJ)": 0.28, "ωB97M-V": 0.25, "spread": "0.06 eV (21%)"}, "vibrations": "calculated and from the clean face and estimated", "log10_prefactor_per_second_at_250_C": 13.1, "notes_on_the_results": {"doubts": ["Its saddle wasn't followed down to the reactants and the products."]}}, "log10_rate_of_the_fastest_reaction_per_site_per_second": {"r²SCAN+rVV10": [-4.2, -3.5, -3.1], "rev-vdW-DF2": [-8.7, -7.2, -6.1], "optB88-vdW": [-5.1, -4.2, -3.6], "HSE06-D3(BJ)": [-4.2, -3.5, -3.0], "ωB97M-V": [-1.2, -1.1, -1.0], "spread": [7.5, 6.1, 5.1]}, "notes_on_the_results": {"doubts": ["D3's coefficients for W switch near these structures, by a step of about 0.13 eV for each such atom, so HSE06-D3(BJ)'s values are less sure."]}}, "SiO₂": {"note": "These take the layer as given, though r²SCAN+rVV10 doesn't show it to stay at 150 or 250 or 350 °C.", "cell": "1.45 nm², with 181 atoms in the slab and its layer, 1×1 k-points and a cutoff of 540 eV", "whole_molecule": {"held_by": "bonding of its Hf to an inhibitor's O", "shortest_distances_Å": {"its Hf to an inhibitor's O": 2.26}, "height_of_its_Hf_above_the_undisturbed_layer's_highest_heavy_atom_Å": 0.4, "bader_charge_of_the_bound_molecule_e": -0.06, "binding_energy_eV": {"r²SCAN+rVV10": -0.94, "rev-vdW-DF2": -0.78, "optB88-vdW": -1.01, "HSE06-D3(BJ)": -0.94, "ωB97M-V": -1.05, "spread": "0.27 eV (29%)"}, "vibrations": "estimated", "desorption": {"log10_prefactor_per_second_at_250_C": 19.0, "log10_rate_constant_per_second": {"r²SCAN+rVV10": [7.6, 9.8, 11.3], "rev-vdW-DF2": [9.6, 11.4, 12.6], "optB88-vdW": [6.9, 9.2, 10.8], "HSE06-D3(BJ)": [7.7, 9.9, 11.4], "ωB97M-V": [6.3, 8.8, 10.4], "spread": [3.3, 2.6, 2.2]}}}, "fastest_reaction_by_r²SCAN+rVV10_at_250_C": {"equation": "O–H* + HfCl₄ → O–HfCl₃* + HCl", "doubts": ["Some of these results are doubtful; see the notes after them."], "sort": "exchange of its Cl with the face's O–H", "lengths_at_its_top_Å": {"O–H, parting": 1.07, "H–Cl, forming": 1.7, "Hf–O, forming": 2.22}, "barrier_eV": {"r²SCAN+rVV10": 0.96, "rev-vdW-DF2": 1.17, "optB88-vdW": 1.14, "HSE06-D3(BJ)": 1.03, "ωB97M-V": 0.85, "spread": "0.32 eV (33%)"}, "top_eV": {"r²SCAN+rVV10": 0.02, "rev-vdW-DF2": 0.4, "optB88-vdW": 0.13, "HSE06-D3(BJ)": 0.09, "ωB97M-V": -0.2, "spread": "0.60 eV"}, "desorption_barrier_of_the_by_product_eV": {"r²SCAN+rVV10": 0.41, "rev-vdW-DF2": 0.32, "optB88-vdW": 0.44, "HSE06-D3(BJ)": 0.35, "ωB97M-V": 0.37, "spread": "0.12 eV (29%)"}, "vibrations": "calculated and from the clean face and estimated", "log10_prefactor_per_second_at_250_C": 13.1, "notes_on_the_results": {"doubts": ["Its saddle wasn't followed down to the reactants and the products."]}}, "log10_rate_of_the_fastest_reaction_per_site_per_second": {"r²SCAN+rVV10": [-2.4, -2.3, -2.2], "rev-vdW-DF2": [-6.9, -6.0, -5.3], "optB88-vdW": [-3.7, -3.4, -3.2], "HSE06-D3(BJ)": [-3.2, -3.0, -2.8], "ωB97M-V": [0.2, -0.2, -0.5], "spread": [7.1, 5.8, 4.8]}, "other_reactions": [{"equation": "O–[C₅H₁₃O₂Si]* + HfCl₄ → O–HfCl₃* + [C₅H₁₃O₂Si]Cl, where the inhibitor's group is in square brackets", "doubts": ["Some of these results are doubtful; see the notes after them."], "notes_on_the_results": {"doubts": ["In the learned potential its products didn't keep the equation's bonds while they lay together on the surface, so only their energy apart is given.", "Other bonds changed too, or an inhibitor was pushed up, and the energies include that."]}}]}}, "precursor_on_a_layer_with_one_molecule_missing": {"oxidised W": {"cell": "1.46 nm², with 145 atoms in the slab and its layer, 1×1 k-points and a cutoff of 540 eV", "doubts": ["Some of these results are doubtful; see the notes after them."], "whole_molecule": {"held_by": "bonding of its Hf to the face's O and bonding of its Hf to an inhibitor's O", "shortest_distances_Å": {"its Hf to an inhibitor's O": 2.35, "its Hf to the face's O": 2.27}, "height_of_its_Hf_above_the_undisturbed_layer's_highest_heavy_atom_Å": -1.4, "bader_charge_of_the_bound_molecule_e": -0.05, "binding_energy_eV": {"r²SCAN+rVV10": -1.59, "rev-vdW-DF2": -1.3, "optB88-vdW": -1.59, "HSE06-D3(BJ)": -1.62, "ωB97M-V": -1.73, "spread": "0.43 eV (27%)"}, "vibrations": "estimated", "desorption": {"log10_prefactor_per_second_at_250_C": 17.8, "log10_rate_constant_per_second": {"r²SCAN+rVV10": [-1.3, 2.4, 4.8], "rev-vdW-DF2": [2.2, 5.2, 7.2], "optB88-vdW": [-1.3, 2.4, 4.9], "HSE06-D3(BJ)": [-1.6, 2.2, 4.7], "ωB97M-V": [-3.0, 1.0, 3.7], "spread": [5.2, 4.2, 3.5]}}}, "fastest_reaction_by_r²SCAN+rVV10_at_250_C": {"equation": "O–H* + HfCl₄ → O–HfCl₃* + HCl", "doubts": ["Some of these results are doubtful; see the notes after them."], "sort": "exchange of its Cl with the face's O–H", "lengths_at_its_top_Å": {"O–H, parting": 1.26, "H–Cl, forming": 1.5, "Hf–O, forming": 2.15}, "barrier_eV": {"r²SCAN+rVV10": 1.34, "rev-vdW-DF2": 1.29, "optB88-vdW": 1.31, "HSE06-D3(BJ)": 1.35, "ωB97M-V": 1.53, "spread": "0.24 eV (18%)"}, "top_eV": {"r²SCAN+rVV10": -0.25, "rev-vdW-DF2": -0.01, "optB88-vdW": -0.29, "HSE06-D3(BJ)": -0.26, "ωB97M-V": -0.21, "spread": "0.28 eV (112%)"}, "reaction_energy_with_the_by_product_in_the_gas_eV": {"r²SCAN+rVV10": -0.4, "rev-vdW-DF2": -0.21, "optB88-vdW": -0.43, "HSE06-D3(BJ)": -0.61, "ωB97M-V": -0.49, "spread": "0.40 eV (100%)"}, "desorption_barrier_of_the_by_product_eV": {"r²SCAN+rVV10": 0.44, "rev-vdW-DF2": 0.38, "optB88-vdW": 0.43, "HSE06-D3(BJ)": 0.21, "ωB97M-V": 0.27, "spread": "0.23 eV (52%)"}, "vibrations": "calculated and from the clean face and estimated", "log10_prefactor_per_second_at_250_C": 13.1, "notes_on_the_results": {"doubts": ["Its saddle wasn't followed down to the reactants and the products.", "Other bonds changed too, or an inhibitor was pushed up, and the energies include that."]}}, "log10_rate_of_the_fastest_reaction_per_site_per_second": {"r²SCAN+rVV10": [-2.7, 0.3, 1.5], "rev-vdW-DF2": [-2.2, -0.4, -0.4], "optB88-vdW": [-2.3, 0.6, 1.8], "HSE06-D3(BJ)": [-2.9, 0.2, 1.6], "ωB97M-V": [-4.9, -1.5, 0.7], "spread": [2.7, 2.1, 2.2]}, "other_reactions": [{"equation": "O–[C₅H₁₃O₂Si]* + HfCl₄ → O–HfCl₃* + [C₅H₁₃O₂Si]Cl, where the inhibitor's group is in square brackets", "doubts": ["Some of these results are doubtful; see the notes after them."], "r²SCAN+rVV10": {"reaction_energy_with_the_by_product_in_the_gas_eV": 0.17}, "notes_on_the_results": {"doubts": ["Its saddle wasn't followed down to the reactants and the products.", "At its path's end the by-product is still bonded to a five-fold atom, so that is only an intermediate, and a higher saddle may follow.", "Other bonds changed too, or an inhibitor was pushed up, and the energies include that."]}}], "notes_on_the_results": {"doubts": ["D3's coefficients for W switch near these structures, by a step of about 0.13 eV for each such atom, so HSE06-D3(BJ)'s values are less sure."]}}, "SiO₂": {"note": "These take the layer as given, though r²SCAN+rVV10 doesn't show it to stay at 150 or 250 or 350 °C.", "cell": "1.45 nm², with 161 atoms in the slab and its layer, 1×1 k-points and a cutoff of 540 eV", "whole_molecule": {"held_by": "bonding of its Hf to the face's O", "shortest_distances_Å": {"its Hf to the face's O": 2.23}, "height_of_its_Hf_above_the_undisturbed_layer's_highest_heavy_atom_Å": -2.6, "bader_charge_of_the_bound_molecule_e": -0.07, "binding_energy_eV": {"r²SCAN+rVV10": -1.26, "rev-vdW-DF2": -1.04, "optB88-vdW": -1.33, "HSE06-D3(BJ)": -1.35, "ωB97M-V": -1.37, "spread": "0.33 eV (26%)"}, "vibrations": "estimated", "desorption": {"log10_prefactor_per_second_at_250_C": 17.6, "log10_rate_constant_per_second": {"r²SCAN+rVV10": [2.3, 5.3, 7.2], "rev-vdW-DF2": [5.0, 7.5, 9.1], "optB88-vdW": [1.5, 4.6, 6.7], "HSE06-D3(BJ)": [1.3, 4.4, 6.5], "ωB97M-V": [1.0, 4.2, 6.3], "spread": [4.0, 3.3, 2.8]}}}, "fastest_reaction_by_r²SCAN+rVV10_at_250_C": {"equation": "O–H* + HfCl₄ → O–HfCl₃* + HCl", "doubts": ["Some of these results are doubtful; see the notes after them."], "sort": "exchange of its Cl with the face's O–H", "lengths_at_its_top_Å": {"O–H, parting": 1.35, "H–Cl, forming": 1.43, "Hf–O, forming": 2.03}, "barrier_eV": {"r²SCAN+rVV10": 0.46, "rev-vdW-DF2": 0.41, "optB88-vdW": 0.43, "HSE06-D3(BJ)": 0.43, "ωB97M-V": 0.53, "spread": "0.12 eV (26%)"}, "top_eV": {"r²SCAN+rVV10": -0.81, "rev-vdW-DF2": -0.63, "optB88-vdW": -0.9, "HSE06-D3(BJ)": -0.92, "ωB97M-V": -0.84, "spread": "0.29 eV (36%)"}, "reaction_energy_with_the_by_product_in_the_gas_eV": {"r²SCAN+rVV10": -0.79, "rev-vdW-DF2": -0.67, "optB88-vdW": -0.93, "HSE06-D3(BJ)": -0.94, "ωB97M-V": -0.95, "spread": "0.28 eV (35%)"}, "desorption_barrier_of_the_by_product_eV": {"r²SCAN+rVV10": 0.34, "rev-vdW-DF2": 0.3, "optB88-vdW": 0.36, "HSE06-D3(BJ)": 0.34, "ωB97M-V": 0.31, "spread": "0.06 eV (18%)"}, "vibrations": "calculated and from the clean face and estimated", "log10_prefactor_per_second_at_250_C": 13.1, "notes_on_the_results": {"doubts": ["Its saddle wasn't followed down to the reactants and the products."]}}, "log10_rate_of_the_fastest_reaction_per_site_per_second": {"r²SCAN+rVV10": [4.2, 4.1, 4.1], "rev-vdW-DF2": [4.2, 4.1, 4.0], "optB88-vdW": [4.2, 4.1, 4.1], "HSE06-D3(BJ)": [4.2, 4.1, 4.1], "ωB97M-V": [4.2, 4.1, 4.1], "spread": [0.0, 0.0, 0.1]}, "other_reactions": [{"equation": "O–[C₅H₁₃O₂Si]* + HfCl₄ → O–HfCl₃* + [C₅H₁₃O₂Si]Cl, where the inhibitor's group is in square brackets", "doubts": ["Some of these results are doubtful; see the notes after them."], "r²SCAN+rVV10": {"reaction_energy_with_the_by_product_in_the_gas_eV": -0.08}, "notes_on_the_results": {"doubts": ["Its saddle wasn't followed down to the reactants and the products."]}}]}}, "comparison": {"about": "These are calculated steps on ideal slabs, and no forecast of whether or where a film grows, even where the methods agree. A rule that we built on such steps called 22 of 50 published cases of selective deposition rightly (44%), where always saying “no selectivity” gets 25. What follows comes from the same states as the rates above. The precursor's uptake is how often an empty site gains it for at least a second. Where the bound molecule stays that long, every collision is assumed to count, less any that a calculated saddle before that state turns back. Otherwise it's the collisions times the chance of its likeliest reaction that leaves its central atom there. It has a range where a product can fall back or carry that atom off, or where the whole molecule, if it ignored its neighbours, would fill most sites but leaves within a second, as the further step that uses that state up takes a second or no time. Where r²SCAN+rVV10 has a by-product leave within that second, its calculated exit is the further step, and gives no range. By our own criterion the inhibitor stays where a lone molecule takes the layer's form within 100 s at 100 Pa, and then can't return to the gas within a second. A form that loses an H to a metal, or an acidic one to a bare metallic nitride's N or a metal's adsorbed O (whose hop to the metal is assumed), stays instead unless it's over 0.2 eV uphill in free energy, with that H adsorbed or gone as H₂ at 0.1 Pa, and always where we lack the H's energy. The layer is then taken to be complete, unless heat removes one of its molecules, or takes one over the top of a scission on a metal (other than a β hydrogen's), within a second, which may only thin it, and the precursor then has no rate. Nor has it where a form that wouldn't last crosses such a top, or loses one of two fragments other than H, sooner than it returns to the gas. Otherwise, where no form stays the surface is taken to be clean, though a few molecules may still break there, and where only another form does, whose layer wasn't calculated, the precursor has no rate. A layer is full by our own cut-off on what a further molecule gains, and a missing molecule's site is as it was before the inhibitor came. Further bonds, cross-links and reactions of a molecule's leftover ligands are left out, and only a few sorts of loss were searched. A form that has given off a by-product is assumed not to return, though on a hydroxylated oxide it might, by taking a neighbouring OH's proton.", "the_inhibitor's_fate": {"oxidised W": {"r²SCAN+rVV10": ["stays", "stays", "stays"], "rev-vdW-DF2": ["stays", "stays", "stays"], "optB88-vdW": ["stays", "stays", "stays"], "HSE06-D3(BJ)": ["stays", "stays", "stays"], "ωB97M-V": ["stays", "stays", "stays"]}, "SiO₂": {"r²SCAN+rVV10": ["reacts too slowly to stay", "reacts too slowly to stay", "reacts too slowly to stay"], "rev-vdW-DF2": ["reacts too slowly to stay", "reacts too slowly to stay", "reacts too slowly to stay"], "optB88-vdW": ["reacts too slowly to stay", "stays", "stays"], "HSE06-D3(BJ)": ["reacts too slowly to stay", "reacts too slowly to stay", "reacts too slowly to stay"], "ωB97M-V": ["reacts too slowly to stay", "reacts too slowly to stay", "reacts too slowly to stay"]}}, "log10_of_the_precursor's_uptake_on_oxidised W_over_that_on_SiO₂": {"without the inhibitor": {"r²SCAN+rVV10": [0.0, 0.0, 0.0], "rev-vdW-DF2": [0.1, 0.4, 0.9], "optB88-vdW": [0.0, 0.0, 0.1], "HSE06-D3(BJ)": [0.0, 0.0, 0.0], "ωB97M-V": [0.0, 0.0, 0.0], "spread": [0.1, 0.4, 0.9]}}, "at_250_C": {"the inhibitor": "By r²SCAN+rVV10, on oxidised W the inhibitor stays, and on SiO₂ it reacts too slowly to stay. On oxidised W the inhibitor's own barrier is rough, as its top is no saddle. On oxidised W each of its molecules keeps a reactive group on its Si, whose further reactions are left out. On SiO₂ the inhibitor would react in about 10^3.2 s, so a longer dose or a slightly lower barrier would leave some of it. By optB88-vdW, on SiO₂ it stays.", "without the inhibitor": "By r²SCAN+rVV10, on oxidised W the precursor is taken up by reacting (O–H* + HfCl₄ → O–HfCl₃* + HCl), at about 10^4 s⁻¹. On SiO₂ the precursor is taken up by reacting (O–H* + HfCl₄ → O–HfCl₃* + HCl), at about 10^4 s⁻¹. Its calculated uptake is within tenfold on the two by all 5 methods. It's over 1 s⁻¹ on both by all 5 methods."}}}